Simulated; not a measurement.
{"material": "amorphous Ga₂Ti₂O₇ on GaN", "family": "amorphous insulators on GaN and silicon carbide", "design": {"channel": "GaN", "host": "Ti", "guest": "Ga", "share": 0.5, "nitrogen": 0}, "what": "one periodic stack of amorphous Ga₂Ti₂O₇ and GaN(0001), with two interfaces", "formula": "Ga142Ti22H18N120O86", "method": "Quenched from the melt with the learned potential PET-MAD, and partly relaxed in r²SCAN with the channel's inner planes held. The barriers use this stack's line-up, HSE06 edges for the channel, and dielectric-dependent PBE0 edges for the vibrating glass. The channel is two mirrored halves, whose backs are capped with hydrogen and face each other across a gap.", "check_against_measurements": {"summary": "Barriers for holes were compared with 18 photoemission values from three groups, mostly of simple oxides on GaN. A change of insulator within one group's values was 0.63 eV off, against 1.03 eV for predicting no change, but among the metal oxides alone it was hardly better than predicting no change. Barriers for electrons failed the same check (1.6 eV off, no better than no change), and oxynitrides, the interface's own dipole and the other properties are unchecked.", "properties": {"barrier for holes": {"bar": "missed, with an error in a change of 0.63 eV, where 0.5 was allowed and predicting no change gives 1.03", "least_change_taken_as_resolved": "0.65 eV"}}, "failed": {"barrier for electrons": "an error in a change of 1.63 eV, against a bar of 0.50 and 1.60 for predicting no change"}}, "known_limit": "Against 12 measured cases on GaN and SiC, ten of this method's conduction edges were within about 0.8 eV, as often high as low. MgO's was about 3 eV too low, and that of an oxide of Al and Ti 1.5 eV too high. So a change in the barrier for electrons between insulators was no better than predicting none.", "caveats": ["By our own rule, a cell is partly crystallised if its cations' strongest Bragg peak is over half a perfect crystal's. Glassy ones have 0.15 to 0.4 of it, and some lie between.", "The hybrid's gaps of these glasses can miss those of real films by about 2 eV either way. Silica's is 9.9 eV against a measured 8.9 (Afanas'ev and Stesmans, 2000), and MgO's barriers on GaN are 2.3 eV for holes and 0.1 for electrons, against a measured 1.2 and 2.8 (Supardan and colleagues, 2019)."], "against_photoemission": "This very pair wasn't compared. In the check's Ga₂O₃ on GaN, the insulator's conduction edge over the channel's valence edge is 0.38 eV below one group's measured value, and the barrier for holes is within 0.1 eV of one group's measured value. In the check's TiO₂ on GaN, the insulator's conduction edge over the channel's valence edge is 0.53 eV above one group's measured value, and the barrier for holes is 0.34 eV above one group's measured value. This design may miss by another amount.", "quench_ps": 13.8, "partly_crystallised": false, "strongest_bragg_peak_of_the_cations": 0.222, "barriers_ev": {"electrons": 1.64, "holes": 0.568}, "r2scan_gap_at_one_k_point_ev": 1.692, "largest_force_left_ev_angstrom": 0.049, "structure_from_learned_potential": {"lattice_angstrom": [[9.567, 5.524, 0.0], [-9.567, 5.524, 0.0], [0.0, 0.0, 48.593]], "sites_fractional": [["Ga", 0.0064, 0.5053, 0.5762], ["Ga", 0.1609, 0.8312, 0.5762], ["Ga", 0.9974, 0.0005, 0.5793], ["Ga", 0.1535, 0.3246, 0.5801], ["Ga", 0.3345, 0.6665, 0.5766], ["Ga", 0.3309, 0.1665, 0.5753], ["Ga", 0.4945, 0.4959, 0.5777], ["Ga", 0.6614, 0.8315, 0.5784], ["Ga", 0.4947, 0.9964, 0.5774], ["Ga", 0.664, 0.3306, 0.5771], ["Ga", 0.8294, 0.6636, 0.5766], ["Ga", 0.8294, 0.1731, 0.5772], ["N", 0.1701, 0.6706, 0.5632], ["N", 0.3283, 0.998, 0.5638], ["N", 0.1617, 0.1655, 0.5645], ["N", 0.3247, 0.4913, 0.5656], ["N", 0.4989, 0.8323, 0.5635], ["N", 0.4984, 0.334, 0.5639], ["N", 0.6617, 0.6632, 0.5646], ["N", 0.8306, 0.0022, 0.5666], ["N", 0.6606, 0.1642, 0.5632], ["N", 0.8332, 0.4969, 0.5643], ["N", 0.9934, 0.8338, 0.564], ["N", 0.9981, 0.3353, 0.5637], ["Ga", 0.1675, 0.6674, 0.5234], ["Ga", 0.3332, 0.9995, 0.5238], ["Ga", 0.1654, 0.1668, 0.5243], ["Ga", 0.3316, 0.4979, 0.5247], ["Ga", 0.5002, 0.8335, 0.5239], ["Ga", 0.5002, 0.3339, 0.5238], ["Ga", 0.6659, 0.6662, 0.5243], ["Ga", 0.8332, 0.0003, 0.525], ["Ga", 0.6658, 0.1662, 0.5238], ["Ga", 0.8333, 0.4991, 0.524], ["Ga", 0.9992, 0.834, 0.524], ["Ga", 0.0003, 0.3336, 0.5239], ["N", 0.0, 0.5, 0.5108], ["N", 0.1667, 0.8333, 0.5108], ["N", 0.0, 0.0, 0.5108], ["N", 0.1667, 0.3333, 0.5108], ["N", 0.3333, 0.6667, 0.5108], ["N", 0.3333, 0.1667, 0.5108], ["N", 0.5, 0.5, 0.5108], ["N", 0.6667, 0.8333, 0.5108], ["N", 0.5, 0.0, 0.5108], ["N", 0.6667, 0.3333, 0.5108], ["N", 0.8333, 0.6667, 0.5108], ["N", 0.8333, 0.1667, 0.5108], ["Ga", 0.0, 0.5, 0.4705], ["Ga", 0.1667, 0.8333, 0.4705], ["Ga", 0.0, 0.0, 0.4705], ["Ga", 0.1667, 0.3333, 0.4705], ["Ga", 0.3333, 0.6667, 0.4705], ["Ga", 0.3333, 0.1667, 0.4705], ["Ga", 0.5, 0.5, 0.4705], ["Ga", 0.6667, 0.8333, 0.4705], ["Ga", 0.5, 0.0, 0.4705], ["Ga", 0.6667, 0.3333, 0.4705], ["Ga", 0.8333, 0.6667, 0.4705], ["Ga", 0.8333, 0.1667, 0.4705], ["N", 0.1667, 0.6667, 0.4573], ["N", 0.3333, 1.0, 0.4573], ["N", 0.1667, 0.1667, 0.4573], ["N", 0.3333, 0.5, 0.4573], ["N", 0.5, 0.8333, 0.4573], ["N", 0.5, 0.3333, 0.4573], ["N", 0.6667, 0.6667, 0.4573], ["N", 0.8333, 1.0, 0.4573], ["N", 0.6667, 0.1667, 0.4573], ["N", 0.8333, 0.5, 0.4573], ["N", 0.0, 0.8333, 0.4573], ["N", 1.0, 0.3333, 0.4573], ["Ga", 0.1667, 0.6667, 0.4171], ["Ga", 0.3333, 1.0, 0.4171], ["Ga", 0.1667, 0.1667, 0.4171], ["Ga", 0.3333, 0.5, 0.4171], ["Ga", 0.5, 0.8333, 0.4171], ["Ga", 0.5, 0.3333, 0.4171], ["Ga", 0.6667, 0.6667, 0.4171], ["Ga", 0.8333, 1.0, 0.4171], ["Ga", 0.6667, 0.1667, 0.4171], ["Ga", 0.8333, 0.5, 0.4171], ["Ga", 0.0, 0.8333, 0.4171], ["Ga", 1.0, 0.3333, 0.4171], ["N", 0.0, 0.5, 0.4039], ["N", 0.1667, 0.8333, 0.4039], ["N", 0.0, 0.0, 0.4039], ["N", 0.1667, 0.3333, 0.4039], ["N", 0.3333, 0.6667, 0.4039], ["N", 0.3333, 0.1667, 0.4039], ["N", 0.5, 0.5, 0.4039], ["N", 0.6667, 0.8333, 0.4039], ["N", 0.5, 0.0, 0.4039], ["N", 0.6667, 0.3333, 0.4039], ["N", 0.8333, 0.6667, 0.4039], ["N", 0.8333, 0.1667, 0.4039], ["Ga", 0.0, 0.5, 0.3636], ["Ga", 0.1667, 0.8333, 0.3636], ["Ga", 0.0, 0.0, 0.3636], ["Ga", 0.1667, 0.3333, 0.3636], ["Ga", 0.3333, 0.6667, 0.3636], ["Ga", 0.3333, 0.1667, 0.3636], ["Ga", 0.5, 0.5, 0.3636], ["Ga", 0.6667, 0.8333, 0.3636], ["Ga", 0.5, 0.0, 0.3636], ["Ga", 0.6667, 0.3333, 0.3636], ["Ga", 0.8333, 0.6667, 0.3636], ["Ga", 0.8333, 0.1667, 0.3636], ["N", 0.1667, 0.6667, 0.3504], ["N", 0.3333, 1.0, 0.3504], ["N", 0.1667, 0.1667, 0.3504], ["N", 0.3333, 0.5, 0.3504], ["N", 0.5, 0.8333, 0.3504], ["N", 0.5, 0.3333, 0.3504], ["N", 0.6667, 0.6667, 0.3504], ["N", 0.8333, 1.0, 0.3504], ["N", 0.6667, 0.1667, 0.3504], ["N", 0.8333, 0.5, 0.3504], ["N", 0.0, 0.8333, 0.3504], ["N", 1.0, 0.3333, 0.3504], ["H", 0.3333, 1.0, 0.3294], ["H", 0.1667, 0.1667, 0.3294], ["H", 0.3333, 0.5, 0.3294], ["H", 0.5, 0.8333, 0.3294], ["H", 0.6667, 0.6667, 0.3294], ["H", 0.6667, 0.1667, 0.3294], ["H", 0.8333, 0.5, 0.3294], ["H", 0.0, 0.8333, 0.3294], ["H", 1.0, 0.3333, 0.3294], ["Ga", 0.9972, 0.498, 0.0046], ["Ga", 0.1599, 0.8291, 0.998], ["Ga", 0.9973, 0.9961, 0.0002], ["Ga", 0.163, 0.3314, 0.9997], ["Ga", 0.3305, 0.6683, 0.0015], ["Ga", 0.3311, 0.1639, 0.0007], ["Ga", 0.4991, 0.503, 0.999], ["Ga", 0.6663, 0.8366, 0.002], ["Ga", 0.4973, 0.0026, 0.9989], ["Ga", 0.6644, 0.3291, 0.001], ["Ga", 0.8299, 0.6664, 0.0034], ["Ga", 0.8314, 0.1644, 0.9996], ["N", 0.1651, 0.668, 0.0138], ["N", 0.3274, 0.9947, 0.0128], ["N", 0.1636, 0.166, 0.0128], ["N", 0.329, 0.4984, 0.0126], ["N", 0.4976, 0.8363, 0.0134], ["N", 0.4985, 0.3348, 0.0122], ["N", 0.6628, 0.6677, 0.0141], ["N", 0.8344, 0.001, 0.0135], ["N", 0.6662, 0.1642, 0.0135], ["N", 0.8283, 0.4974, 0.015], ["N", 0.9997, 0.8334, 0.0138], ["N", 0.9978, 0.3289, 0.0138], ["Ga", 0.1673, 0.6683, 0.0539], ["Ga", 0.3326, 0.9987, 0.0529], ["Ga", 0.1662, 0.1666, 0.0532], ["Ga", 0.3327, 0.4994, 0.0531], ["Ga", 0.4998, 0.8345, 0.0535], ["Ga", 0.4999, 0.3339, 0.053], ["Ga", 0.6656, 0.6665, 0.054], ["Ga", 0.834, 0.0006, 0.0536], ["Ga", 0.6667, 0.166, 0.0534], ["Ga", 0.8321, 0.4992, 0.0545], ["Ga", 0.0013, 0.8341, 0.0537], ["Ga", 0.9998, 0.3316, 0.0538], ["N", 0.0, 0.5, 0.0666], ["N", 0.1667, 0.8333, 0.0666], ["N", 0.0, 0.0, 0.0666], ["N", 0.1667, 0.3333, 0.0666], ["N", 0.3333, 0.6667, 0.0666], ["N", 0.3333, 0.1667, 0.0666], ["N", 0.5, 0.5, 0.0666], ["N", 0.6667, 0.8333, 0.0666], ["N", 0.5, 0.0, 0.0666], ["N", 0.6667, 0.3333, 0.0666], ["N", 0.8333, 0.6667, 0.0666], ["N", 0.8333, 0.1667, 0.0666], ["Ga", 0.0, 0.5, 0.1069], ["Ga", 0.1667, 0.8333, 0.1069], ["Ga", 0.0, 0.0, 0.1069], ["Ga", 0.1667, 0.3333, 0.1069], ["Ga", 0.3333, 0.6667, 0.1069], ["Ga", 0.3333, 0.1667, 0.1069], ["Ga", 0.5, 0.5, 0.1069], ["Ga", 0.6667, 0.8333, 0.1069], ["Ga", 0.5, 0.0, 0.1069], ["Ga", 0.6667, 0.3333, 0.1069], ["Ga", 0.8333, 0.6667, 0.1069], ["Ga", 0.8333, 0.1667, 0.1069], ["N", 0.1667, 0.6667, 0.1201], ["N", 0.3333, 1.0, 0.1201], ["N", 0.1667, 0.1667, 0.1201], ["N", 0.3333, 0.5, 0.1201], ["N", 0.5, 0.8333, 0.1201], ["N", 0.5, 0.3333, 0.1201], ["N", 0.6667, 0.6667, 0.1201], ["N", 0.8333, 1.0, 0.1201], ["N", 0.6667, 0.1667, 0.1201], ["N", 0.8333, 0.5, 0.1201], ["N", 0.0, 0.8333, 0.1201], ["N", 1.0, 0.3333, 0.1201], ["Ga", 0.1667, 0.6667, 0.1603], ["Ga", 0.3333, 1.0, 0.1603], ["Ga", 0.1667, 0.1667, 0.1603], ["Ga", 0.3333, 0.5, 0.1603], ["Ga", 0.5, 0.8333, 0.1603], ["Ga", 0.5, 0.3333, 0.1603], ["Ga", 0.6667, 0.6667, 0.1603], ["Ga", 0.8333, 1.0, 0.1603], ["Ga", 0.6667, 0.1667, 0.1603], ["Ga", 0.8333, 0.5, 0.1603], ["Ga", 0.0, 0.8333, 0.1603], ["Ga", 1.0, 0.3333, 0.1603], ["N", 0.0, 0.5, 0.1735], ["N", 0.1667, 0.8333, 0.1735], ["N", 0.0, 0.0, 0.1735], ["N", 0.1667, 0.3333, 0.1735], ["N", 0.3333, 0.6667, 0.1735], ["N", 0.3333, 0.1667, 0.1735], ["N", 0.5, 0.5, 0.1735], ["N", 0.6667, 0.8333, 0.1735], ["N", 0.5, 0.0, 0.1735], ["N", 0.6667, 0.3333, 0.1735], ["N", 0.8333, 0.6667, 0.1735], ["N", 0.8333, 0.1667, 0.1735], ["Ga", 0.0, 0.5, 0.2138], ["Ga", 0.1667, 0.8333, 0.2138], ["Ga", 0.0, 0.0, 0.2138], ["Ga", 0.1667, 0.3333, 0.2138], ["Ga", 0.3333, 0.6667, 0.2138], ["Ga", 0.3333, 0.1667, 0.2138], ["Ga", 0.5, 0.5, 0.2138], ["Ga", 0.6667, 0.8333, 0.2138], ["Ga", 0.5, 0.0, 0.2138], ["Ga", 0.6667, 0.3333, 0.2138], ["Ga", 0.8333, 0.6667, 0.2138], ["Ga", 0.8333, 0.1667, 0.2138], ["N", 0.1667, 0.6667, 0.227], ["N", 0.3333, 1.0, 0.227], ["N", 0.1667, 0.1667, 0.227], ["N", 0.3333, 0.5, 0.227], ["N", 0.5, 0.8333, 0.227], ["N", 0.5, 0.3333, 0.227], ["N", 0.6667, 0.6667, 0.227], ["N", 0.8333, 1.0, 0.227], ["N", 0.6667, 0.1667, 0.227], ["N", 0.8333, 0.5, 0.227], ["N", 0.0, 0.8333, 0.227], ["N", 1.0, 0.3333, 0.227], ["H", 0.3333, 1.0, 0.248], ["H", 0.1667, 0.1667, 0.248], ["H", 0.3333, 0.5, 0.248], ["H", 0.5, 0.8333, 0.248], ["H", 0.6667, 0.6667, 0.248], ["H", 0.6667, 0.1667, 0.248], ["H", 0.8333, 0.5, 0.248], ["H", 0.0, 0.8333, 0.248], ["H", 1.0, 0.3333, 0.248], ["O", 0.9139, 0.2175, 0.6607], ["Ga", 0.0946, 0.0431, 0.8925], ["Ti", 0.2806, 0.4337, 0.6821], ["O", 0.1782, 0.2901, 0.8082], ["O", 0.9932, 0.9872, 0.9613], ["O", 0.5685, 0.2149, 0.8191], ["O", 0.8706, 0.9876, 0.6669], ["O", 0.9692, 0.762, 0.8391], ["O", 0.0617, 0.5443, 0.6142], ["O", 0.058, 0.0081, 0.7989], ["O", 0.1341, 0.4603, 0.6588], ["O", 0.8001, 0.8291, 0.9245], ["O", 0.1279, 0.5527, 0.9212], ["O", 0.7805, 0.5238, 0.7074], ["O", 0.1222, 0.3686, 0.8575], ["O", 0.1801, 0.7296, 0.6603], ["O", 0.6909, 0.3333, 0.963], ["O", 0.8914, 0.6032, 0.92], ["Ga", 0.5962, 0.4691, 0.709], ["O", 0.8399, 0.6375, 0.6137], ["Ga", 0.0178, 0.368, 0.9439], ["O", 0.8323, 0.7963, 0.7115], ["O", 0.0949, 0.799, 0.7156], ["O", 0.8157, 0.2281, 0.613], ["Ti", 0.2049, 0.2777, 0.8423], ["O", 0.8436, 0.9458, 0.7562], ["Ga", 0.6376, 0.1504, 0.6293], ["Ti", 0.2443, 0.629, 0.6434], ["Ga", 0.6839, 0.1817, 0.9394], ["O", 0.5962, 0.5957, 0.736], ["O", 0.3877, 0.6219, 0.6635], ["O", 0.1366, 0.8264, 0.6139], ["Ti", 0.2554, 0.9319, 0.7357], ["Ti", 0.35, 0.8401, 0.837], ["Ga", 0.8785, 0.577, 0.837], ["O", 0.2285, 0.6611, 0.8375], ["Ti", 0.0301, 0.1495, 0.646], ["Ti", 0.1818, 0.4236, 0.7511], ["O", 0.1969, 0.016, 0.6646], ["O", 0.4987, 0.5456, 0.9622], ["O", 0.3445, 0.693, 0.9629], ["Ga", 0.224, 0.725, 0.9394], ["O", 0.137, 0.8054, 0.9596], ["O", 0.4672, 0.9014, 0.8658], ["O", 0.6642, 0.9014, 0.7074], ["Ga", 0.0781, 0.4879, 0.8413], ["O", 0.6258, 0.305, 0.6147], ["O", 0.3321, 0.3724, 0.7577], ["Ti", 0.4756, 0.547, 0.767], ["O", 0.505, 0.0545, 0.9626], ["O", 0.3248, 0.168, 0.6137], ["O", 0.0467, 0.87, 0.9062], ["O", 0.498, 0.9957, 0.6145], ["Ga", 0.1524, 0.1533, 0.9454], ["O", 0.2762, 0.9589, 0.8287], ["Ga", 0.2069, 0.1906, 0.7782], ["O", 0.1369, 0.3091, 0.9599], ["O", 0.476, 0.0908, 0.7635], ["Ti", 0.9375, 0.7891, 0.9344], ["O", 0.5369, 0.1787, 0.9175], ["Ti", 0.51, 0.6999, 0.9475], ["Ti", 0.5355, 0.6538, 0.6364], ["Ga", 0.5021, 0.8945, 0.9013], ["O", 0.2159, 0.4561, 0.7152], ["O", 0.3635, 0.9991, 0.7047], ["O", 0.8355, 0.1613, 0.9606], ["Ti", 0.6934, 0.8067, 0.7331], ["O", 0.5585, 0.7658, 0.7624], ["O", 0.6571, 0.141, 0.7162], ["Ga", 0.9865, 0.9067, 0.7672], ["O", 0.9426, 0.4693, 0.8147], ["O", 0.8663, 0.3375, 0.9213], ["O", 0.9003, 0.1646, 0.7134], ["O", 0.499, 0.2555, 0.665], ["Ga", 0.8903, 0.1295, 0.7499], ["O", 0.0793, 0.2827, 0.6163], ["Ga", 0.8991, 0.6795, 0.7254], ["O", 0.3947, 0.3498, 0.8469], ["Ti", 0.9612, 0.3699, 0.6379], ["O", 0.6395, 0.1133, 0.6665], ["O", 0.66, 0.857, 0.964], ["O", 0.0743, 0.2286, 0.7595], ["Ti", 0.3813, 0.072, 0.9339], ["O", 0.988, 0.4872, 0.967], ["O", 0.8334, 0.6557, 0.9661], ["Ga", 0.8266, 0.8071, 0.6731], ["O", 0.249, 0.1307, 0.9154], ["Ga", 0.0936, 0.9352, 0.8295], ["O", 0.445, 0.89, 0.8042], ["O", 0.1749, 0.0281, 0.7528], ["Ga", 0.4036, 0.7753, 0.7731], ["O", 0.0345, 0.4566, 0.7586], ["O", 0.6917, 0.4819, 0.8387], ["O", 0.6549, 0.6706, 0.6624], ["Ga", 0.1842, 0.9988, 0.6283], ["O", 0.179, 0.2518, 0.6667], ["O", 0.437, 0.4382, 0.691], ["Ti", 0.9689, 0.6443, 0.6354], ["O", 0.9557, 0.7544, 0.6635], ["O", 0.54, 0.5052, 0.7965], ["Ga", 0.4801, 0.3133, 0.6314], ["Ga", 0.141, 0.8491, 0.6794], ["O", 0.3071, 0.151, 0.9634], ["O", 0.285, 0.8169, 0.7556], ["Ga", 0.8357, 0.4999, 0.9521], ["Ti", 0.8206, 0.997, 0.9345], ["O", 0.5393, 0.2822, 0.7207], ["O", 0.49, 0.4783, 0.6179], ["O", 0.9195, 0.7245, 0.7619], ["O", 0.3151, 0.578, 0.7735], ["O", 0.4859, 0.7276, 0.9129], ["Ti", 0.5221, 0.1541, 0.6911], ["O", 0.9921, 0.1061, 0.9157], ["O", 0.8825, 0.4648, 0.6514], ["O", 0.9602, 0.517, 0.8651], ["O", 0.1119, 0.0777, 0.8559], ["O", 0.0277, 0.0168, 0.6179], ["Ti", 0.7768, 0.0774, 0.6878], ["Ti", 0.6316, 0.2237, 0.746], ["Ti", 0.5286, 0.373, 0.8221], ["O", 0.3592, 0.2017, 0.7978], ["O", 0.679, 0.0222, 0.918], ["O", 0.7386, 0.3981, 0.7647], ["O", 0.3614, 0.6591, 0.6137], ["O", 0.7903, 0.1997, 0.7681], ["Ti", 0.8814, 0.3889, 0.779], ["Ga", 0.9651, 0.5079, 0.9011], ["O", 0.6482, 0.7987, 0.6156], ["Ti", 0.4286, 0.0846, 0.8011], ["O", 0.346, 0.8902, 0.9199]]}, "structure_after_r2scan": {"lattice_angstrom": [[9.567, 5.524, 0.0], [-9.567, 5.524, 0.0], [0.0, 0.0, 48.593]], "sites_fractional": [["Ga", 0.009, 0.5059, 0.5761], ["Ga", 0.1651, 0.8326, 0.576], ["Ga", 0.0019, 0.0014, 0.5795], ["Ga", 0.1575, 0.3261, 0.5796], ["Ga", 0.3374, 0.6669, 0.5764], ["Ga", 0.335, 0.1682, 0.5754], ["Ga", 0.4983, 0.4973, 0.5779], ["Ga", 0.665, 0.8325, 0.5782], ["Ga", 0.499, 0.9979, 0.5773], ["Ga", 0.6675, 0.3314, 0.5768], ["Ga", 0.8336, 0.6647, 0.5766], ["Ga", 0.8334, 0.1744, 0.5773], ["N", 0.1731, 0.6712, 0.5631], ["N", 0.3325, 0.9998, 0.5638], ["N", 0.1655, 0.1665, 0.5644], ["N", 0.3288, 0.4923, 0.5653], ["N", 0.5021, 0.8332, 0.5635], ["N", 0.502, 0.3355, 0.5638], ["N", 0.6653, 0.6641, 0.5647], ["N", 0.8347, 0.0034, 0.5666], ["N", 0.6649, 0.1655, 0.5631], ["N", 0.8363, 0.4978, 0.5641], ["N", 0.9971, 0.8349, 0.564], ["N", 0.0013, 0.3363, 0.5636], ["Ga", 0.1679, 0.6675, 0.5235], ["Ga", 0.3336, 0.9998, 0.5239], ["Ga", 0.1658, 0.1669, 0.5244], ["Ga", 0.3321, 0.4979, 0.5247], ["Ga", 0.5005, 0.8337, 0.5239], ["Ga", 0.5006, 0.3341, 0.5238], ["Ga", 0.6662, 0.6662, 0.5244], ["Ga", 0.8337, 0.0005, 0.5251], ["Ga", 0.6663, 0.1663, 0.5238], ["Ga", 0.8337, 0.4993, 0.524], ["Ga", 0.9995, 0.8342, 0.5241], ["Ga", 0.0005, 0.3337, 0.5239], ["N", 0.0, 0.5, 0.5108], ["N", 0.1667, 0.8333, 0.5108], ["N", 0.0, 0.0, 0.5108], ["N", 0.1667, 0.3333, 0.5108], ["N", 0.3333, 0.6667, 0.5108], ["N", 0.3333, 0.1667, 0.5108], ["N", 0.5, 0.5, 0.5108], ["N", 0.6667, 0.8333, 0.5108], ["N", 0.5, 0.0, 0.5108], ["N", 0.6667, 0.3333, 0.5108], ["N", 0.8333, 0.6667, 0.5108], ["N", 0.8333, 0.1667, 0.5108], ["Ga", 0.0, 0.5, 0.4705], ["Ga", 0.1667, 0.8333, 0.4705], ["Ga", 0.0, 0.0, 0.4705], ["Ga", 0.1667, 0.3333, 0.4705], ["Ga", 0.3333, 0.6667, 0.4705], ["Ga", 0.3333, 0.1667, 0.4705], ["Ga", 0.5, 0.5, 0.4705], ["Ga", 0.6667, 0.8333, 0.4705], ["Ga", 0.5, 0.0, 0.4705], ["Ga", 0.6667, 0.3333, 0.4705], ["Ga", 0.8333, 0.6667, 0.4705], ["Ga", 0.8333, 0.1667, 0.4705], ["N", 0.1667, 0.6667, 0.4573], ["N", 0.3333, 1.0, 0.4573], ["N", 0.1667, 0.1667, 0.4573], ["N", 0.3333, 0.5, 0.4573], ["N", 0.5, 0.8333, 0.4573], ["N", 0.5, 0.3333, 0.4573], ["N", 0.6667, 0.6667, 0.4573], ["N", 0.8333, 1.0, 0.4573], ["N", 0.6667, 0.1667, 0.4573], ["N", 0.8333, 0.5, 0.4573], ["N", 0.0, 0.8333, 0.4573], ["N", 1.0, 0.3333, 0.4573], ["Ga", 0.1667, 0.6667, 0.4171], ["Ga", 0.3333, 1.0, 0.4171], ["Ga", 0.1667, 0.1667, 0.4171], ["Ga", 0.3333, 0.5, 0.4171], ["Ga", 0.5, 0.8333, 0.4171], ["Ga", 0.5, 0.3333, 0.4171], ["Ga", 0.6667, 0.6667, 0.4171], ["Ga", 0.8333, 1.0, 0.4171], ["Ga", 0.6667, 0.1667, 0.4171], ["Ga", 0.8333, 0.5, 0.4171], ["Ga", 0.0, 0.8333, 0.4171], ["Ga", 1.0, 0.3333, 0.4171], ["N", 0.0, 0.5, 0.4039], ["N", 0.1667, 0.8333, 0.4039], ["N", 0.0, 0.0, 0.4039], ["N", 0.1667, 0.3333, 0.4039], ["N", 0.3333, 0.6667, 0.4039], ["N", 0.3333, 0.1667, 0.4039], ["N", 0.5, 0.5, 0.4039], ["N", 0.6667, 0.8333, 0.4039], ["N", 0.5, 0.0, 0.4039], ["N", 0.6667, 0.3333, 0.4039], ["N", 0.8333, 0.6667, 0.4039], ["N", 0.8333, 0.1667, 0.4039], ["Ga", 0.0, 0.5, 0.3636], ["Ga", 0.1667, 0.8333, 0.3636], ["Ga", 0.0, 0.0, 0.3636], ["Ga", 0.1667, 0.3333, 0.3636], ["Ga", 0.3333, 0.6667, 0.3636], ["Ga", 0.3333, 0.1667, 0.3636], ["Ga", 0.5, 0.5, 0.3636], ["Ga", 0.6667, 0.8333, 0.3636], ["Ga", 0.5, 0.0, 0.3636], ["Ga", 0.6667, 0.3333, 0.3636], ["Ga", 0.8333, 0.6667, 0.3636], ["Ga", 0.8333, 0.1667, 0.3636], ["N", 0.1667, 0.6667, 0.3504], ["N", 0.3333, 1.0, 0.3504], ["N", 0.1667, 0.1667, 0.3504], ["N", 0.3333, 0.5, 0.3504], ["N", 0.5, 0.8333, 0.3504], ["N", 0.5, 0.3333, 0.3504], ["N", 0.6667, 0.6667, 0.3504], ["N", 0.8333, 1.0, 0.3504], ["N", 0.6667, 0.1667, 0.3504], ["N", 0.8333, 0.5, 0.3504], ["N", 0.0, 0.8333, 0.3504], ["N", 1.0, 0.3333, 0.3504], ["H", 0.3333, 1.0, 0.3294], ["H", 0.1667, 0.1667, 0.3294], ["H", 0.3333, 0.5, 0.3294], ["H", 0.5, 0.8333, 0.3294], ["H", 0.6667, 0.6667, 0.3294], ["H", 0.6667, 0.1667, 0.3294], ["H", 0.8333, 0.5, 0.3294], ["H", 0.0, 0.8333, 0.3294], ["H", 1.0, 0.3333, 0.3294], ["Ga", 0.9996, 0.4987, 0.0042], ["Ga", 0.162, 0.8299, 0.9978], ["Ga", 0.9997, 0.9971, 0.9999], ["Ga", 0.165, 0.332, 0.9994], ["Ga", 0.3328, 0.6696, 0.0014], ["Ga", 0.3333, 0.1646, 0.0004], ["Ga", 0.5005, 0.5032, 0.9985], ["Ga", 0.6684, 0.8371, 0.0015], ["Ga", 0.4997, 0.0039, 0.9989], ["Ga", 0.6672, 0.3299, 0.0004], ["Ga", 0.8317, 0.667, 0.0028], ["Ga", 0.8329, 0.1643, 0.9995], ["N", 0.1672, 0.669, 0.0138], ["N", 0.3294, 0.9956, 0.0127], ["N", 0.1658, 0.1668, 0.0127], ["N", 0.3309, 0.4993, 0.0124], ["N", 0.5003, 0.8374, 0.0133], ["N", 0.5011, 0.3354, 0.0119], ["N", 0.6646, 0.6679, 0.0138], ["N", 0.8364, 0.001, 0.0134], ["N", 0.6683, 0.1654, 0.0135], ["N", 0.8308, 0.4983, 0.0147], ["N", 0.0015, 0.8339, 0.0135], ["N", 0.9996, 0.3294, 0.0136], ["Ga", 0.1675, 0.6685, 0.0538], ["Ga", 0.3327, 0.9986, 0.0529], ["Ga", 0.1664, 0.1667, 0.0531], ["Ga", 0.3329, 0.4995, 0.0531], ["Ga", 0.5002, 0.8348, 0.0534], ["Ga", 0.5004, 0.3341, 0.0528], ["Ga", 0.6658, 0.6666, 0.0537], ["Ga", 0.8341, 0.0005, 0.0535], ["Ga", 0.6669, 0.1662, 0.0534], ["Ga", 0.8321, 0.4993, 0.0543], ["Ga", 0.0013, 0.8341, 0.0535], ["Ga", 0.9999, 0.3316, 0.0537], ["N", 0.0, 0.5, 0.0666], ["N", 0.1667, 0.8333, 0.0666], ["N", 0.0, 0.0, 0.0666], ["N", 0.1667, 0.3333, 0.0666], ["N", 0.3333, 0.6667, 0.0666], ["N", 0.3333, 0.1667, 0.0666], ["N", 0.5, 0.5, 0.0666], ["N", 0.6667, 0.8333, 0.0666], ["N", 0.5, 0.0, 0.0666], ["N", 0.6667, 0.3333, 0.0666], ["N", 0.8333, 0.6667, 0.0666], ["N", 0.8333, 0.1667, 0.0666], ["Ga", 0.0, 0.5, 0.1069], ["Ga", 0.1667, 0.8333, 0.1069], ["Ga", 0.0, 0.0, 0.1069], ["Ga", 0.1667, 0.3333, 0.1069], ["Ga", 0.3333, 0.6667, 0.1069], ["Ga", 0.3333, 0.1667, 0.1069], ["Ga", 0.5, 0.5, 0.1069], ["Ga", 0.6667, 0.8333, 0.1069], ["Ga", 0.5, 0.0, 0.1069], ["Ga", 0.6667, 0.3333, 0.1069], ["Ga", 0.8333, 0.6667, 0.1069], ["Ga", 0.8333, 0.1667, 0.1069], ["N", 0.1667, 0.6667, 0.1201], ["N", 0.3333, 1.0, 0.1201], ["N", 0.1667, 0.1667, 0.1201], ["N", 0.3333, 0.5, 0.1201], ["N", 0.5, 0.8333, 0.1201], ["N", 0.5, 0.3333, 0.1201], ["N", 0.6667, 0.6667, 0.1201], ["N", 0.8333, 1.0, 0.1201], ["N", 0.6667, 0.1667, 0.1201], ["N", 0.8333, 0.5, 0.1201], ["N", 0.0, 0.8333, 0.1201], ["N", 1.0, 0.3333, 0.1201], ["Ga", 0.1667, 0.6667, 0.1603], ["Ga", 0.3333, 1.0, 0.1603], ["Ga", 0.1667, 0.1667, 0.1603], ["Ga", 0.3333, 0.5, 0.1603], ["Ga", 0.5, 0.8333, 0.1603], ["Ga", 0.5, 0.3333, 0.1603], ["Ga", 0.6667, 0.6667, 0.1603], ["Ga", 0.8333, 1.0, 0.1603], ["Ga", 0.6667, 0.1667, 0.1603], ["Ga", 0.8333, 0.5, 0.1603], ["Ga", 0.0, 0.8333, 0.1603], ["Ga", 1.0, 0.3333, 0.1603], ["N", 0.0, 0.5, 0.1735], ["N", 0.1667, 0.8333, 0.1735], ["N", 0.0, 0.0, 0.1735], ["N", 0.1667, 0.3333, 0.1735], ["N", 0.3333, 0.6667, 0.1735], ["N", 0.3333, 0.1667, 0.1735], ["N", 0.5, 0.5, 0.1735], ["N", 0.6667, 0.8333, 0.1735], ["N", 0.5, 0.0, 0.1735], ["N", 0.6667, 0.3333, 0.1735], ["N", 0.8333, 0.6667, 0.1735], ["N", 0.8333, 0.1667, 0.1735], ["Ga", 0.0, 0.5, 0.2138], ["Ga", 0.1667, 0.8333, 0.2138], ["Ga", 0.0, 0.0, 0.2138], ["Ga", 0.1667, 0.3333, 0.2138], ["Ga", 0.3333, 0.6667, 0.2138], ["Ga", 0.3333, 0.1667, 0.2138], ["Ga", 0.5, 0.5, 0.2138], ["Ga", 0.6667, 0.8333, 0.2138], ["Ga", 0.5, 0.0, 0.2138], ["Ga", 0.6667, 0.3333, 0.2138], ["Ga", 0.8333, 0.6667, 0.2138], ["Ga", 0.8333, 0.1667, 0.2138], ["N", 0.1667, 0.6667, 0.227], ["N", 0.3333, 1.0, 0.227], ["N", 0.1667, 0.1667, 0.227], ["N", 0.3333, 0.5, 0.227], ["N", 0.5, 0.8333, 0.227], ["N", 0.5, 0.3333, 0.227], ["N", 0.6667, 0.6667, 0.227], ["N", 0.8333, 1.0, 0.227], ["N", 0.6667, 0.1667, 0.227], ["N", 0.8333, 0.5, 0.227], ["N", 0.0, 0.8333, 0.227], ["N", 1.0, 0.3333, 0.227], ["H", 0.3333, 1.0, 0.248], ["H", 0.1667, 0.1667, 0.248], ["H", 0.3333, 0.5, 0.248], ["H", 0.5, 0.8333, 0.248], ["H", 0.6667, 0.6667, 0.248], ["H", 0.6667, 0.1667, 0.248], ["H", 0.8333, 0.5, 0.248], ["H", 0.0, 0.8333, 0.248], ["H", 1.0, 0.3333, 0.248], ["O", 0.9293, 0.2235, 0.6609], ["Ga", 0.1059, 0.0451, 0.892], ["Ti", 0.2984, 0.4362, 0.6816], ["O", 0.2064, 0.303, 0.809], ["O", 0.999, 0.9889, 0.9611], ["O", 0.598, 0.2308, 0.8194], ["O", 0.8842, 0.9929, 0.6664], ["O", 0.9959, 0.7745, 0.8381], ["O", 0.0669, 0.5446, 0.6136], ["O", 0.0864, 0.0218, 0.7986], ["O", 0.1488, 0.4617, 0.6579], ["O", 0.8114, 0.8324, 0.9238], ["O", 0.1396, 0.5595, 0.9207], ["O", 0.8002, 0.5346, 0.7067], ["O", 0.1491, 0.3825, 0.8582], ["O", 0.1894, 0.7298, 0.6595], ["O", 0.699, 0.3339, 0.9625], ["O", 0.9001, 0.6055, 0.9195], ["Ga", 0.6155, 0.478, 0.709], ["O", 0.8512, 0.6397, 0.6133], ["Ga", 0.0377, 0.3839, 0.9428], ["O", 0.8558, 0.8073, 0.7117], ["O", 0.1148, 0.8021, 0.7153], ["O", 0.8238, 0.2304, 0.6132], ["Ti", 0.2307, 0.2897, 0.8432], ["O", 0.8694, 0.9574, 0.7562], ["Ga", 0.6456, 0.153, 0.6298], ["Ti", 0.26, 0.6318, 0.6437], ["Ga", 0.6917, 0.1796, 0.94], ["O", 0.6173, 0.6066, 0.7356], ["O", 0.4033, 0.6247, 0.6635], ["O", 0.1454, 0.8296, 0.6135], ["Ti", 0.2724, 0.937, 0.7352], ["Ti", 0.3743, 0.8516, 0.8365], ["Ga", 0.9051, 0.5894, 0.8363], ["O", 0.2544, 0.6719, 0.8355], ["Ti", 0.0432, 0.1543, 0.6458], ["Ti", 0.2088, 0.4353, 0.7507], ["O", 0.2181, 0.0191, 0.6647], ["O", 0.4986, 0.5403, 0.9616], ["O", 0.3484, 0.6953, 0.9629], ["Ga", 0.2322, 0.7311, 0.9393], ["O", 0.1417, 0.8081, 0.9593], ["O", 0.4873, 0.912, 0.866], ["O", 0.6845, 0.9093, 0.7077], ["Ga", 0.1046, 0.5001, 0.8415], ["O", 0.6322, 0.3057, 0.6143], ["O", 0.3585, 0.385, 0.7575], ["Ti", 0.5011, 0.5594, 0.7671], ["O", 0.5102, 0.0549, 0.9624], ["O", 0.3338, 0.1714, 0.6137], ["O", 0.0568, 0.8723, 0.9061], ["O", 0.5074, 0.9989, 0.6143], ["Ga", 0.1591, 0.155, 0.9447], ["O", 0.3022, 0.9705, 0.8281], ["Ga", 0.2335, 0.2029, 0.7786], ["O", 0.142, 0.3113, 0.9595], ["O", 0.5151, 0.1089, 0.7643], ["Ti", 0.9472, 0.7912, 0.9343], ["O", 0.5474, 0.1788, 0.9171], ["Ti", 0.511, 0.6968, 0.9476], ["Ti", 0.551, 0.6566, 0.6369], ["Ga", 0.5125, 0.8957, 0.9015], ["O", 0.2372, 0.4635, 0.7146], ["O", 0.3883, 0.0079, 0.7055], ["O", 0.8331, 0.1535, 0.961], ["Ti", 0.7172, 0.8184, 0.7335], ["O", 0.5835, 0.7775, 0.7628], ["O", 0.6881, 0.1588, 0.7154], ["Ga", 0.0124, 0.9193, 0.7671], ["O", 0.9718, 0.4836, 0.8144], ["O", 0.8797, 0.3405, 0.9211], ["O", 0.9263, 0.169, 0.7135], ["O", 0.5161, 0.2583, 0.6649], ["Ga", 0.918, 0.1414, 0.7502], ["O", 0.0861, 0.2846, 0.6158], ["Ga", 0.918, 0.6868, 0.7259], ["O", 0.4197, 0.3603, 0.8475], ["Ti", 0.9715, 0.373, 0.6377], ["O", 0.6528, 0.1131, 0.6664], ["O", 0.664, 0.8512, 0.9634], ["O", 0.1018, 0.2411, 0.7598], ["Ti", 0.3911, 0.0757, 0.9335], ["O", 0.9964, 0.4921, 0.9667], ["O", 0.8384, 0.6559, 0.9655], ["Ga", 0.8429, 0.8143, 0.6736], ["O", 0.26, 0.1331, 0.9151], ["Ga", 0.1212, 0.9483, 0.8291], ["O", 0.4745, 0.9048, 0.8044], ["O", 0.1991, 0.0392, 0.752], ["Ga", 0.4294, 0.7885, 0.7735], ["O", 0.0621, 0.4695, 0.7576], ["O", 0.7189, 0.496, 0.8383], ["O", 0.673, 0.6758, 0.6624], ["Ga", 0.1945, 0.0013, 0.6286], ["O", 0.1982, 0.2566, 0.6653], ["O", 0.4567, 0.4425, 0.6898], ["Ti", 0.9799, 0.6471, 0.6353], ["O", 0.971, 0.7626, 0.6628], ["O", 0.5645, 0.5135, 0.7964], ["Ga", 0.489, 0.3155, 0.6318], ["Ga", 0.1537, 0.8502, 0.679], ["O", 0.3113, 0.1518, 0.9632], ["O", 0.3107, 0.8323, 0.7567], ["Ga", 0.8425, 0.5012, 0.9515], ["Ti", 0.8301, 0.9972, 0.9346], ["O", 0.5626, 0.2929, 0.7208], ["O", 0.5001, 0.4815, 0.6179], ["O", 0.9452, 0.7369, 0.7619], ["O", 0.3404, 0.5908, 0.7727], ["O", 0.4919, 0.7265, 0.9128], ["Ti", 0.544, 0.1624, 0.6914], ["O", 0.0037, 0.1077, 0.9154], ["O", 0.8937, 0.4685, 0.6514], ["O", 0.9863, 0.5311, 0.8649], ["O", 0.1357, 0.0874, 0.8558], ["O", 0.0385, 0.0203, 0.6178], ["Ti", 0.797, 0.0872, 0.6884], ["Ti", 0.6636, 0.2418, 0.7456], ["Ti", 0.5534, 0.3841, 0.8226], ["O", 0.3876, 0.2145, 0.7975], ["O", 0.6883, 0.0221, 0.9181], ["O", 0.7741, 0.4176, 0.7632], ["O", 0.3683, 0.6582, 0.6132], ["O", 0.8206, 0.2149, 0.768], ["Ti", 0.9117, 0.4029, 0.7786], ["Ga", 0.9734, 0.5101, 0.9007], ["O", 0.6563, 0.8006, 0.6153], ["Ti", 0.4601, 0.0999, 0.8009], ["O", 0.3546, 0.8931, 0.9194]]}, "definitions": "The barrier for holes is the channel's valence edge less the insulator's, and that for electrons is the insulator's conduction edge less the channel's. By our own rule, the glass's valence edge passes over one filled level for every 20 anions, which in oxides usually puts it 0.2 to 0.7 eV under the highest, and with nitrogen can put it further. Its conduction edge passes over up to as many empty levels that are spread over fewer than ten atoms.", "run_times": ["r²SCAN and HSE06 on the channel's crystal (4 atoms): 11 s on 16 vCPUs (Intel Xeon).", "melt, quench and vibrations of the glass with PET-MAD, 6 runs (110 atoms): 2,395 to 4,242 s each on 4 vCPUs (AMD EPYC).", "r²SCAN relaxation of the glass in the DFT code, 6 runs (110 atoms): 220 to 949 s each on 16 vCPUs (AMD EPYC, Intel Xeon).", "levels of the glass in the DFT code, once with HSE06 and twice with dielectric-dependent PBE0, 6 runs (110 atoms): 337 to 811 s each on 16 vCPUs (AMD EPYC, Intel Xeon).", "melt and quench of the insulator on the channel with PET-MAD, 10 runs (298 atoms): 1,313 to 3,995 s each on 16 vCPUs (AMD EPYC).", "r²SCAN relaxation of the stack in the DFT code, 10 runs (388 atoms): 350 to 1,284 s each on 16 vCPUs (AMD EPYC, Intel Xeon)."]}